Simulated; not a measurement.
{"formula": "IrP3O9", "space_group": "Cc", "property": "refractive index and optical absorption", "method": {"name": "r²SCAN by independent particles, moved to HSE06's gap, without excitons, local fields, phonons or spin–orbit coupling", "program": "dft", "known_error": "In our tests on 54 crystals with direct gaps over 1.2 eV, it missed the refractive index measured below the gap by 3% on average, while Abbe numbers were about a quarter too high, and absorption near the edge was often only half the measured."}, "notes": ["If p, d or f levels of Ir form a band edge, spin–orbit coupling mixes them, which can brighten a weak or forbidden transition, though not one that parity forbids, and can shrink the spread between polarisations.", "If this gap lies between the filled and the empty d levels of Ir, excitations within that shell can absorb light far below it.", "The onsets share the error of HSE06's gap. We have no test on such crystals, and in our tests on nine compounds of Pd, Pt or Ir without moments, none an oxide, fluoride or chloride, HSE06 missed the measured gap by 0.3 eV on average, either way.", "Coordinates of k are in the reciprocal axes of the conventional cell.", "The remaining notes are on the crystal's structure and ground state.", "A real form can lie above another if it is made at high pressure or temperature. DFT can also misrank two forms, as r²SCAN puts rutile above anatase, and hcp Co above bcc.", "In our tests on compounds of Rh, Ir, Pd, Pt or Au with oxygen or a halogen, the gap in r²SCAN was typically 30 to 50% narrower than HSE06's, which may itself be too wide.", "With spin–orbit coupling a gap in r²SCAN is usually too narrow, so it needn't be nearer the real one than the gap without."], "caution": "Some of these results are doubtful; see the notes after them.", "structure": {"cell": {"a": 13.118, "b": 19.257, "c": 9.378, "beta": 127.23}, "sites": [["Ir", "4a", 0, 0.0798, 0], ["Ir", "4a", 0.0027, 0.4114, 0.0041], ["Ir", "4a", 0.4793, 0.2561, 0.9684], ["P", "4a", 0.1243, 0.1961, 0.3012], ["P", "4a", 0.1276, 0.1356, 0.8074], ["P", "4a", 0.1447, 0.4746, 0.8384], ["P", "4a", 0.2237, 0.355, 0.7112], ["P", "4a", 0.2506, 0.3131, 0.2552], ["P", "4a", 0.2657, 0.0193, 0.7734], ["P", "4a", 0.3483, 0.1378, 0.6562], ["P", "4a", 0.3518, 0.1965, 0.1561], ["P", "4a", 0.3669, 0.4679, 0.6846], ["O", "4a", 0.0071, 0.2078, 0.2904], ["O", "4a", 0.0198, 0.1123, 0.8094], ["O", "4a", 0.0409, 0.4688, 0.8589], ["O", "4a", 0.0926, 0.1662, 0.6373], ["O", "4a", 0.0984, 0.1675, 0.1338], ["O", "4a", 0.1279, 0.3101, 0.5573], ["O", "4a", 0.1362, 0.3359, 0.0741], ["O", "4a", 0.1359, 0.4659, 0.2299], ["O", "4a", 0.1513, 0.4036, 0.7593], ["O", "4a", 0.1588, 0.0185, 0.1129], ["O", "4a", 0.2102, 0.2634, 0.3509], ["O", "4a", 0.2169, 0.145, 0.4622], ["O", "4a", 0.2214, 0.0731, 0.8543], ["O", "4a", 0.2175, 0.189, 0.9654], ["O", "4a", 0.2712, 0.4047, 0.6256], ["O", "4a", 0.2809, 0.4769, 0.0297], ["O", "4a", 0.3322, 0.0625, 0.7061], ["O", "4a", 0.3349, 0.2673, 0.2244], ["O", "4a", 0.333, 0.3238, 0.8841], ["O", "4a", 0.3361, 0.3656, 0.3932], ["O", "4a", 0.3518, 0.1876, 0.7809], ["O", "4a", 0.366, 0.1384, 0.272], ["O", "4a", 0.3678, 0.0184, 0.4405], ["O", "4a", 0.3987, 0.4937, 0.8577], ["O", "4a", 0.4592, 0.1411, 0.6497], ["O", "4a", 0.4586, 0.2079, 0.1436], ["O", "4a", 0.4804, 0.4495, 0.6909]], "relaxed_in": "r²SCAN", "starting_structure": "a calculated one from the Materials Project"}, "values": {"refractive_index_at_long_wavelengths": 1.73, "electronic_permittivity": 3.0, "refractive_index_at_589_nm": 1.75, "refractive_index_at_589_nm_by_polarisation": {"along b": 1.74, "at 50° from a": 1.74, "at 13° from c": 1.78}, "birefringence_at_long_wavelengths": 0.037, "birefringence_at_589_nm": 0.042, "abbe_number": 49, "onset_of_direct_absorption_at_1_per_μm_eV": 4.41, "onset_above_band_gap_eV": 0.11, "onset_of_direct_absorption_at_10_per_μm_eV": 4.76, "direct_absorption_at_589_nm_per_μm": 0, "efficiency_of_an_ideal_solar_cell_0.5_μm_thick_by_direct_absorption_percent": 0.0}, "ground_state": {"method": "r²SCAN", "program": "dft", "energy_above_hull_meV_per_atom": 7, "magnetic_order": "none"}, "notes_on_the_results": {"notes": ["Every transition is moved up by 1.50 eV, which makes the least direct gap 4.30 eV, as in HSE06. That is also its band gap.", "The transition across r²SCAN's least direct gap, at the zone-boundary point k = (0, 1, 0), is forbidden or nearly so: its Kane energy 2|p|²/m is under 0.01 eV. No transition at that point up to 3.0 eV higher has a mean Kane energy of 1 eV.", "Some polarisation reaches 1 per μm at 4.39 eV, and at 4.50 eV all of them do, a spread of 0.11 eV. The first polarisation lies at 3° from c and the last nearly perpendicular to the bc plane, 90° apart.", "Up to 11 eV, the mean ε₂, smoothed by 0.1 eV, has peaks of 0.86 at 4.9 eV and 2.6 at 7.8 eV.", "Spin–orbit coupling, which is left out, narrows the least direct gap by 0.16 eV, and may move the onsets by as much.", "The remaining notes are on the crystal's structure and ground state.", "The crystal lies 7 meV per atom above another structure of this formula, one from the Materials Project in space group P-1.", "The ground state's band edges weren't searched for again with spin–orbit coupling, so its gap with that may be too wide."]}, "run_times": {"this_property": ["HSE06 single point with band energies (78 atoms, 9 k-points, bands at 5 k-points): 68 s on 32 vCPUs (Intel Xeon).", "r²SCAN single point with independent-particle optics (78 atoms, 3×3×3 k-mesh, 499 bands, k·p interpolation between the k-points): 2.3 min on 16 vCPUs (AMD EPYC).", "r²SCAN single point with independent-particle optics (78 atoms, 3×3×3 k-mesh, 1 k-point for the optics, 145 empty bands): 88 s on 16 vCPUs (AMD EPYC).", "Together these used 96 vCPU-minutes."]}}